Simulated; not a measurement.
{"material": "amorphous Al₇₄Si₂₁Sc₅ oxynitride with 14% N", "family": "amorphous high-κ oxides", "design": {"base": "Al", "second": "Sc", "second_percent": 5, "third": "Si", "third_percent": 21, "fourth": null, "fourth_percent": 0, "nitrogen": 14}, "nominal_atomic_percent": {"Al": 29.6, "N": 8.4, "O": 51.6, "Sc": 2.0, "Si": 8.4}, "method": "The learned potential PET-MAD-S 1.6 cooled 6 melts of about 100 atoms (starting temperature 3800 to 4200 K) at 83 to 93 K/ps, with its pressure corrected to DFT's, to 45% of their starting temperature, and then to 300 K in a few ps. r²SCAN+rVV10 then relaxed each glass's atoms and volume at 0 K. Springs kept the hot anions from pairing. So fast a quench leaves more disorder than a real glass has, and the composition may really crystallise or unmix. VASP then calculated the cells in r²SCAN+rVV10 at one k-point, without spin. A cell counts as relaxed if no force is over 0.15 eV/Å. A learned potential proposes how the ions follow a strain or a field, and directions in which it slides are pinned. That can leave one cell's modulus a fifth too high. The moduli are Voigt's averages, an upper bound. Neighbours are counted within 1.32 times the cation's usual distance to its three nearest anions, and their means are over the cations. The mean bond length averages each kind of bond's median. The formation energy is from the elements' crystals and molecules, whose runs had their own cutoff and k-meshes, with no correction. The electrons' responses are plain r²SCAN's. The spectrum is of independent electrons on a finer mesh, with the empty bands raised by HSE06's shift. Tauc's line is fitted where α is 30,000 to 200,000 per cm, and no gap is given where it ends well below the cells' lowest transitions. The index is at 633 nm, from ε∞ in a finite field, with that spectrum's dispersion.", "check_against_measurements": {"summary": "Against measurements on dense films and bulk glasses of oxides and oxynitrides, this method's mean error, and its root-mean-square error in a change, were: density 1% low and 5% (45 cases); Young's modulus 18% low and 21% (29 cases); index 1% high and 3% (34 cases); dielectric constant κ 3% low and 37% (76 cases); Tauc gap 13% low and 23% (31 cases, and 1 with no value). Over amorphous materials of all sorts, they were 1% high and 2% for 50 bond lengths, and 1% high and 13% for 53 coordination numbers. No formation energy or thermal conductivity was compared.", "properties": {"density": {"bar": "met", "least_change_taken_as_resolved": "12%"}, "Young's modulus": {"bar": "missed, with an error in a change of 21% (23% among films), against a bar of 11% and 64% for predicting no change", "least_change_taken_as_resolved": "26%"}, "refractive index": {"bar": "missed, with an error in a change of 4.1% among films, against a bar of 3.5% and 19% for predicting no change", "least_change_taken_as_resolved": "7%"}, "dielectric constant κ": {"bar": "missed, with an error in a change of 37% (45% among films), against a bar of 15% and 90% for predicting no change", "least_change_taken_as_resolved": "57%"}, "Tauc gap": {"bar": "missed, with an error in a change of 23%, against a bar of 9% and 39% for predicting no change", "least_change_taken_as_resolved": "26%"}, "mean bond length": {"bar": "missed, with an error in a change of 2.7% among films, against a bar of 2% and 22% for predicting no change", "least_change_taken_as_resolved": "4%"}, "mean coordination number": {"bar": "missed, with an error in a change of 13% (15% among films), against a bar of 10% and 69% for predicting no change", "least_change_taken_as_resolved": "17%"}}}, "density_g_per_cm3": {"mean": 3.042, "standard_error": 0.035, "cells": 6}, "youngs_modulus_gpa": {"mean": 149.663, "standard_error": 4.688, "cells": 6}, "refractive_index": {"mean": 1.731, "standard_error": 0.004, "cells": 4}, "static_dielectric_constant": {"mean": 8.693, "standard_error": 0.229, "cells": 4}, "tauc_gap_ev": {"mean": 5.634, "standard_error": 0.085, "cells": 4}, "mean_coordination": {"mean": 4.45, "standard_error": 0.029, "cells": 6}, "mean_bond_length_angstrom": {"mean": 1.814, "standard_error": 0.002, "cells": 6}, "formation_energy_ev_per_atom": {"mean": -2.885, "standard_error": 0.01, "cells": 6}, "reuss_lower_bound_on_youngs_modulus_gpa": 142.566, "neighbours": {"Al": {"N": {"number": 0.68, "median_distance_angstrom": 1.872}, "O": {"number": 3.798, "median_distance_angstrom": 1.814}}, "N": {"Al": {"number": 2.42, "median_distance_angstrom": 1.872}, "Sc": {"number": 0.22, "median_distance_angstrom": 2.284}, "Si": {"number": 1.0, "median_distance_angstrom": 1.7}}, "O": {"Al": {"number": 2.181, "median_distance_angstrom": 1.814}, "Sc": {"number": 0.19, "median_distance_angstrom": 2.154}, "Si": {"number": 0.487, "median_distance_angstrom": 1.64}}, "Sc": {"N": {"number": 0.917, "median_distance_angstrom": 2.284}, "O": {"number": 4.917, "median_distance_angstrom": 2.154}}, "Si": {"N": {"number": 1.0, "median_distance_angstrom": 1.7}, "O": {"number": 3.02, "median_distance_angstrom": 1.64}}}, "spectrum": {"note": "Near and below the gap it includes the defect states that so fast a quench leaves.", "photon_energy_ev": [4.6, 5.1, 5.6, 6.1, 6.6, 7.1, 7.6, 8.1, 8.6], "epsilon_2": [0.0, 0.012, 0.059, 0.163, 0.292, 0.573, 0.937, 1.226, 1.531]}, "notes_on_the_results": {"remarks": ["HSE06's highest filled and lowest empty levels at Γ, which may be a defect's, lie 4.80, 4.76, 4.64, 4.54 eV apart in the cells. It puts the six levels on each side of the gap 1.26 eV further apart, on average, than r²SCAN does.", "Tauc's line is fitted to the cells' mean r²SCAN spectrum of independent electrons, raised by that much, where α is 30,000 to 200,000 cm⁻¹. α first reaches 10,000 cm⁻¹ at 5.90 eV and 100,000 cm⁻¹ at 7.10 eV.", "The cells' own indices are 1.721, 1.736, 1.734, 1.735, and those cells' mean density is 3.087 g/cm³."]}, "run_times": ["melt and quench on the learned potential PET-MAD-S 1.6 (with VASP's single points, to correct its pressure), 6 runs (95 to 105 atoms): 3,509 to 6,999 s each on 4 vCPUs (AMD EPYC, Intel Xeon).", "r²SCAN+rVV10 relaxation in VASP, 6 runs (95 to 105 atoms): 156 to 307 s each on 16 vCPUs (AMD EPYC, Intel Xeon).", "r²SCAN response to a field in VASP, 4 runs (100 to 105 atoms): 523 to 1,271 s each on 16 vCPUs (AMD EPYC, Intel Xeon).", "r²SCAN+rVV10 force constants in VASP, 4 runs (100 to 105 atoms): 358 to 584 s each on 16 vCPUs (AMD EPYC, Intel Xeon).", "r²SCAN+rVV10 elastic constants in VASP, 6 runs (95 to 105 atoms): 557 to 1,010 s each on 16 vCPUs (AMD EPYC, Intel Xeon).", "HSE06 levels in VASP, 4 runs (100 to 105 atoms): 58 to 141 s each on 16 vCPUs (AMD EPYC, Intel Xeon).", "r²SCAN optical spectrum in VASP, 4 runs (100 to 105 atoms): 397 to 667 s each on 16 vCPUs (AMD EPYC)."]}